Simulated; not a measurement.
{"formula": "Mg2Cd3Se5", "space_group": "I-4m2", "property": "point defect", "of": {"defect": "Cd on Se's site", "site": ["Se", "2c", 0, 0.5, 0.25]}, "method": {"name": "DD-RSH-CAM supercell at one k-point, with the atoms held where r²SCAN+rVV10 left them after a search in PBEsol, and corrected for its size", "program": "VASP 6.6.1, with our DFT code for the band gap and the permittivities, and pydefect 0.10.1 for the correction"}, "notes": ["Charges from +2 to −4 were calculated, in a supercell of 50 atoms whose images lie 9.6 Å apart. There, at one mean-value k-point, away from Γ, VASP relaxed 24 defect structures with PBEsol, and then, with r²SCAN+rVV10, the best at each charge that the defect held. A relaxation stops, often at its first step in the second functional, once it is predicted to gain under 4 meV more in the first or 8 meV in the second, and that gain is counted. One that runs out of steps may have up to 50 meV left. The size correction (after Kumagai and Oba) uses a static permittivity of 8.2 to 8.4 by axis. Of three sites it is on the one that is lowest at a charge of −4, by 0.38 and 0.70 eV in PBEsol. Its other charges were started only there, and on another site its levels may differ.", "Only the nearest neighbours are listed, so longer bonds may be left out.", "The remaining notes are on the crystal's structure and ground state.", "The gap in r²SCAN+rVV10 is typically 20 to 30% too narrow, by our tests."], "caution": "Some of these results are doubtful; see the notes after them.", "values": {"host_band_gap_eV": 2.92, "stable_charges": [2, 1, 0, -1], "transition_levels": [{"charges": "+2/+1", "above_valence_band_eV": 2.06, "below_conduction_band_eV": 0.86}, {"charges": "+1/0", "above_valence_band_eV": 2.28, "below_conduction_band_eV": 0.64}, {"charges": "0/-1", "above_valence_band_eV": 2.9, "below_conduction_band_eV": 0.02}]}, "structure": {"cell": {"a": 4.272, "c": 30.034}, "sites": [["Mg", "4e", 0, 0, 0.4008], ["Cd", "2a", 0, 0, 0], ["Cd", "4e", 0, 0, 0.1984], ["Se", "2c", 0, 0.5, 0.25], ["Se", "4f", 0, 0.5, 0.0518], ["Se", "4f", 0, 0.5, 0.6466]], "relaxed_in": "r²SCAN+rVV10", "starting_structure": "a calculated one, made by putting other elements into a structure from the Materials Project or the Crystallography Open Database and relaxing it with the learned potential PET-OMat"}, "ground_state": {"method": "r²SCAN+rVV10", "program": "our DFT code", "energy_above_hull_meV_per_atom": 12, "magnetic_order": "none"}, "notes_on_the_results": {"notes": ["VASP then ran DD-RSH-CAM on five of the defect's structures and on the perfect cell, with the atoms held. Those are the states that were stable in r²SCAN or might become so, and the hybrid hasn't tested any other charge. The valence-band top is the perfect cell's highest level, moved by r²SCAN's step from its k-point to the true top, and the gap of 2.9 eV is DD-RSH-CAM's by our DFT code. DD-RSH-CAM's share of exact exchange falls from 100% at short range to 18% at long range, which is the inverse of the crystal's electronic permittivity, and is half way between at 0.4 Å.", "As the Fermi level rises through the gap, the defect's charge goes from +2 to +1, then 0, then −1. (+2/+1) lies 2.06 eV above the valence-band top and 0.86 eV below the conduction-band bottom. (+1/0) lies 2.28 eV above the valence-band top and 0.64 eV below the conduction-band bottom. (0/−1) lies 2.90 eV above the valence-band top and 0.02 eV below the conduction-band bottom.", "Counting from the valence-band top, the study from r²SCAN+rVV10's energies, in HSE06's gap of 2.3 eV, has (+2/+1) at 1.43 eV; (+1/0) at 1.54 eV. That puts (+2/+1) 0.83 eV and (+1/0) 0.72 eV below HSE06's conduction-band bottom.", "At a charge of −1, with one unpaired electron and 61% of the atoms' spin on three Cd, it has 4 Cd at 2.68 to 2.83 Å, where Se had 4 Cd at 2.64 Å, and lies 0.5 Å off the site, and 2 Cd atoms have moved 0.8 to 0.9 Å off their sites. At a charge of 0, it has 4 Cd at 2.79 to 2.84 Å, where Se had 4 Cd at 2.64 Å, and lies 0.5 Å off the site, and 2 Cd atoms have moved 0.8 to 0.9 Å off their sites. At a charge of +1, with one unpaired electron and 60% of the atoms' spin on three Cd, it has 4 Cd at 2.80 to 3.08 Å, where Se had 4 Cd at 2.64 Å. At a charge of +2, it has 4 Cd at 3.09 to 3.12 Å, where Se had 4 Cd at 2.64 Å.", "The charge +1 is stable by only 0.11 eV, which is within this method's error, so it may not be stable at all. The level (0/−1) lies so near the conduction-band bottom that the charge −1 may not be stable."], "on_the_method": {"known_error": "This sort of defect wasn't checked systematically, but donors' levels deeper than 0.1 eV were 0.4 eV from measured ones on average, and anion vacancies' 0.2 eV."}}, "run_times": {"this_property": ["Our DFT code, r²SCAN DFPT permittivity and Born charges with their ground state (10 atoms, 81 k-points, further k-points of its own for the field's response): 44 s on 16 vCPUs (AMD EPYC).", "Our DFT code, RPA@r²SCAN dielectric matrix at one q-point with its ground state (10 atoms, 9 k-points, 1,143 empty bands, 150 eV screening cutoff): 61 s on 16 vCPUs (AMD EPYC).", "Our DFT code, DD-RSH-CAM single point (10 atoms, 49 k-points): 64 s on 16 vCPUs (AMD EPYC).", "Our DFT code, r²SCAN single point, 2 runs (10 atoms): 13 s (49 k-points) and 19 s (144 k-points) on 4 vCPUs (AMD EPYC).", "Our DFT code, r²SCAN single point with band energies, 2 runs (10 atoms, 49 k-points): 12 s (bands at 3 k-points) and 20 s (bands at 33 k-points) on 4 vCPUs (AMD EPYC).", "Our DFT code, HSE06 single point (10 atoms, 49 k-points): 53 s on 16 vCPUs (AMD EPYC).", "Our DFT code, r²SCAN single point with band energies (10 atoms, 81 k-points, bands at 4 k-points): 10 s on 4 vCPUs (Intel Xeon 6975P-C).", "Our DFT code, r²SCAN DFPT Γ-point phonons, permittivity and Born charges with their ground state (10 atoms, 81 k-points, further k-points of its own for the field's response): 3.2 min on 4 vCPUs (Intel Xeon 6975P-C).", "pydefect, finite-size charge corrections, 31 runs: 2 to 4 s each on 4 vCPUs (AMD EPYC), summing to 70 s.", "Its runs, timed or not, include those on the perfect crystal, and the semilocal search for the defect's structures."]}}